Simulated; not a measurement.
{"series": "Core levels of the products of the adsorption of the β-diketones on bare monoclinic ZrO₂(-111)", "what_changes": "the end groups", "about": "These values are gathered from the members' own records, and the series may have further members that aren't given here. A pair of members is compared in the methods that have both. The methods disagree on it if two put it in opposite orders, each by more than any stated margin, and it's otherwise too close to tell if one is within that margin. Signs are counted likewise. A percentage is null where the mean size is within the margin. Agreement between methods doesn't show that they're right.", "quantities": [{"quantity": "O 1s binding energy from the clean face's vacuum level, in eV", "methods_and_checks": ["Plane-wave PAW DFT in VASP 6.6.1, as the difference of total energies with and without a core hole, corrected on a surface for the hole's periodic images. Each functional takes the same structure, which r²SCAN+rVV10 in our DFT code relaxed, mostly from a learned potential's proposal. Each element's binding energies are tied to one measured line, so the functionals' agreement on their size shows little, and it's their changes between members that test them. The runs have a frozen core, and on our test molecules r²SCAN's 2p shifts of Al, Si, P and S were on average 6 to 7% larger than all-electron PySCF's, by up to 0.6 eV, and some metals' were off by as large a share or more. A small shift whose initial- and final-state parts nearly cancel can be off by a larger one. A member with unlike atoms of an element gives the sort that its note names. Unless the quantity names an element, that atom can be of another element from one member to the next, as the one that binds comes first. Outside metals each face has its own zero, its vacuum level, so a change of binding energy between faces includes that of their potentials, and spectra wouldn't show it as it stands. Members can differ in their site and coverage, and their own records have the known errors."], "members": [{"member": "Hacac", "note": "1s of O in C5H7O2, bonded to C, and to Zr of the surface; its sort is unchecked against measurements", "r²SCAN": 536.57, "HSE06": 536.53, "PBEsol": 536.66}, {"member": "Hhfac", "note": "1s of O in C5HF6O2, bonded to C, and to Zr of the surface; its sort is unchecked against measurements", "r²SCAN": 537.44, "HSE06": 537.4, "PBEsol": 537.45}], "agreement": {"margin": 0.1, "all methods": {"on_each_member's_sign": {"agree": 2, "disagree": 0}, "on_each_pair's_order": {"agree": 1, "disagree": 0}}, "HSE06 against r²SCAN": {"on_each_member's_sign": {"agree": 2, "disagree": 0}, "on_each_pair's_order": {"agree": 1, "disagree": 0}, "mean_difference": -0.04, "mean_absolute_difference_as_percent_of_the_mean_size": 0.0, "mean_absolute_difference_in_changes_between_members_as_percent_of_their_mean_size": 0.0}, "PBEsol against r²SCAN": {"on_each_member's_sign": {"agree": 2, "disagree": 0}, "on_each_pair's_order": {"agree": 1, "disagree": 0}, "mean_difference": 0.05, "mean_absolute_difference_as_percent_of_the_mean_size": 0.0, "mean_absolute_difference_in_changes_between_members_as_percent_of_their_mean_size": 9.2}}}, {"quantity": "shift of the named atom's line from the free molecule's, in eV", "methods_and_checks": ["Plane-wave PAW DFT in VASP 6.6.1, as the difference of total energies with and without a core hole, corrected on a surface for the hole's periodic images. Each functional takes the same structure, which r²SCAN+rVV10 in our DFT code relaxed, mostly from a learned potential's proposal. Each element's binding energies are tied to one measured line, so the functionals' agreement on their size shows little, and it's their changes between members that test them. The runs have a frozen core, and on our test molecules r²SCAN's 2p shifts of Al, Si, P and S were on average 6 to 7% larger than all-electron PySCF's, by up to 0.6 eV, and some metals' were off by as large a share or more. A small shift whose initial- and final-state parts nearly cancel can be off by a larger one. A member with unlike atoms of an element gives the sort that its note names. Unless the quantity names an element, that atom can be of another element from one member to the next, as the one that binds comes first. Outside metals each face has its own zero, its vacuum level, so a change of binding energy between faces includes that of their potentials, and spectra wouldn't show it as it stands. Members can differ in their site and coverage, and their own records have the known errors."], "members": [{"member": "Hacac", "note": "1s of O in C5H7O2, bonded to C, and to Zr of the surface; counted from free Hacac's O bonded to C; its sort is unchecked against measurements", "r²SCAN": -0.64, "HSE06": -0.66, "PBEsol": -0.67}, {"member": "Hhfac", "note": "1s of O in C5HF6O2, bonded to C, and to Zr of the surface; counted from free Hhfac's O bonded to C; its sort is unchecked against measurements", "r²SCAN": -1.46, "HSE06": -1.51, "PBEsol": -1.5}], "agreement": {"margin": 0.1, "all methods": {"on_each_member's_sign": {"agree": 2, "disagree": 0}, "on_each_pair's_order": {"agree": 1, "disagree": 0}}, "HSE06 against r²SCAN": {"on_each_member's_sign": {"agree": 2, "disagree": 0}, "on_each_pair's_order": {"agree": 1, "disagree": 0}, "mean_difference": -0.035, "mean_absolute_difference_as_percent_of_the_mean_size": 3.3, "mean_absolute_difference_in_changes_between_members_as_percent_of_their_mean_size": 3.7}, "PBEsol against r²SCAN": {"on_each_member's_sign": {"agree": 2, "disagree": 0}, "on_each_pair's_order": {"agree": 1, "disagree": 0}, "mean_difference": -0.035, "mean_absolute_difference_as_percent_of_the_mean_size": 3.3, "mean_absolute_difference_in_changes_between_members_as_percent_of_their_mean_size": 1.2}}}, {"quantity": "C 1s binding energy from the clean face's vacuum level, in eV", "methods_and_checks": ["Plane-wave PAW DFT in VASP 6.6.1, as the difference of total energies with and without a core hole, corrected on a surface for the hole's periodic images. Each functional takes the same structure, which r²SCAN+rVV10 in our DFT code relaxed, mostly from a learned potential's proposal. Each element's binding energies are tied to one measured line, so the functionals' agreement on their size shows little, and it's their changes between members that test them. The runs have a frozen core, and on our test molecules r²SCAN's 2p shifts of Al, Si, P and S were on average 6 to 7% larger than all-electron PySCF's, by up to 0.6 eV, and some metals' were off by as large a share or more. A small shift whose initial- and final-state parts nearly cancel can be off by a larger one. A member with unlike atoms of an element gives the sort that its note names. Unless the quantity names an element, that atom can be of another element from one member to the next, as the one that binds comes first. Outside metals each face has its own zero, its vacuum level, so a change of binding energy between faces includes that of their potentials, and spectra wouldn't show it as it stands. Members can differ in their site and coverage, and their own records have the known errors."], "members": [{"member": "Hacac", "note": "1s of C in C5H7O2, bonded to O and 2 C; its sort is unchecked against measurements", "r²SCAN": 292.15, "HSE06": 292.35, "PBEsol": 292.1}, {"member": "Hhfac", "note": "1s of C in C5HF6O2, bonded to O and 2 C; its own record has a doubt; its sort is unchecked against measurements. Its energy was slow to settle, probably as electrons drifted into a level that the hole pulls down, so every functional's value may include some or all of that transfer.", "r²SCAN": 292.93, "HSE06": 293.27, "PBEsol": 292.8}], "agreement": {"margin": 0.1, "all methods": {"on_each_member's_sign": {"agree": 2, "disagree": 0}, "on_each_pair's_order": {"agree": 1, "disagree": 0}}, "HSE06 against r²SCAN": {"on_each_member's_sign": {"agree": 2, "disagree": 0}, "on_each_pair's_order": {"agree": 1, "disagree": 0}, "mean_difference": 0.27, "mean_absolute_difference_as_percent_of_the_mean_size": 0.1, "mean_absolute_difference_in_changes_between_members_as_percent_of_their_mean_size": 17.9}, "PBEsol against r²SCAN": {"on_each_member's_sign": {"agree": 2, "disagree": 0}, "on_each_pair's_order": {"agree": 1, "disagree": 0}, "mean_difference": -0.09, "mean_absolute_difference_as_percent_of_the_mean_size": 0.0, "mean_absolute_difference_in_changes_between_members_as_percent_of_their_mean_size": 10.3}}}, {"quantity": "shift from the substrate's own line, of a surface atom that the species has changed, in eV", "methods_and_checks": ["Plane-wave PAW DFT in VASP 6.6.1, as the difference of total energies with and without a core hole, corrected on a surface for the hole's periodic images. Each functional takes the same structure, which r²SCAN+rVV10 in our DFT code relaxed, mostly from a learned potential's proposal. Each element's binding energies are tied to one measured line, so the functionals' agreement on their size shows little, and it's their changes between members that test them. The runs have a frozen core, and on our test molecules r²SCAN's 2p shifts of Al, Si, P and S were on average 6 to 7% larger than all-electron PySCF's, by up to 0.6 eV, and some metals' were off by as large a share or more. A small shift whose initial- and final-state parts nearly cancel can be off by a larger one. A member with unlike atoms of an element gives the sort that its note names. Unless the quantity names an element, that atom can be of another element from one member to the next, as the one that binds comes first. Outside metals each face has its own zero, its vacuum level, so a change of binding energy between faces includes that of their potentials, and spectra wouldn't show it as it stands. Members can differ in their site and coverage, and their own records have the known errors."], "members": [{"member": "Hacac", "note": "3d5/2 of surface Zr bonded to 6 O, and to O of the species; its sort is unchecked against measurements", "r²SCAN": 0.09, "HSE06": 0.11, "PBEsol": 0.07}, {"member": "Hhfac", "note": "3d5/2 of surface Zr bonded to 6 O, and to O of the species; its sort is unchecked against measurements", "r²SCAN": 0.11, "HSE06": 0.12, "PBEsol": 0.1}], "agreement": {"margin": 0.1, "all methods": {"on_each_member's_sign": {"agree": 0, "disagree": 0, "too_close_to_tell": 2}, "on_each_pair's_order": {"agree": 0, "disagree": 0, "too_close_to_tell": 1}}, "HSE06 against r²SCAN": {"on_each_member's_sign": {"agree": 1, "disagree": 0, "too_close_to_tell": 1}, "on_each_pair's_order": {"agree": 0, "disagree": 0, "too_close_to_tell": 1}, "mean_difference": 0.015, "mean_absolute_difference_as_percent_of_the_mean_size": null, "mean_absolute_difference_in_changes_between_members_as_percent_of_their_mean_size": null}, "PBEsol against r²SCAN": {"on_each_member's_sign": {"agree": 0, "disagree": 0, "too_close_to_tell": 2}, "on_each_pair's_order": {"agree": 0, "disagree": 0, "too_close_to_tell": 1}, "mean_difference": -0.015, "mean_absolute_difference_as_percent_of_the_mean_size": null, "mean_absolute_difference_in_changes_between_members_as_percent_of_their_mean_size": null}}}]}